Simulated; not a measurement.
{"formula": "AgAu2Zn6", "space_group": "C2/m", "property": "orbital make-up of the electronic states", "method": {"name": "r²SCAN, with Löwdin's projections of the states", "program": "our DFT code", "known_error": "In our tests on 61 crystals, our DFT code and VASP agreed within 0.05 eV on a centre and 1 point on a share nine times in ten, but another choice of orbitals often changes a share by 10 to 60% of itself, and typically moves a centre by 0.1 eV, or by 0.3 for an early metal's d and 0.7 for a metal's p."}, "notes": ["Our DFT code projects the states on free atoms' orbitals, made orthogonal by Löwdin's method, and our own script averages over energy, so counts and shares are approximate.", "A shell's centre is the mean energy of the middle 80% of its filled states, over all its element's atoms, and its marks are the means around their 10% and 90% points. Its count includes its share of the bonds, so a formally empty shell has one too.", "In our tests against measurement (in arXiv:1505.05245 and arXiv:2007.11150), r²SCAN put the d states of Zn and Cd 1.6 to 3.2 eV too high.", "Energies are from the Fermi level, and states are counted down to −12 eV, or −17 for Zn 3d. A shell may have gaps between its marks, so its centre is a mean and needn't be a level. Weight in a distant band can pull a mark far out, and the centre too.", "Densities of states are of both spins, and are converged to about 5%, except beside narrow peaks and in dips. Those at the Fermi level are averaged over about 0.1 eV, so beside a steep edge they take in its tail.", "These states are calculated without spin–orbit coupling, which would split Au 5d.", "The remaining notes are on the crystal's structure and ground state.", "The crystal's structure is within 0.1 Å of space group Immm."], "caution": "Some of these results are doubtful; see the notes after them.", "values": {"filled_shells": {"Ag 4d": {"electrons_per_atom": 9.9, "centre_eV": -5.32, "lower_mark_eV": -6.9, "upper_mark_eV": -4.5}, "Au 5d": {"electrons_per_atom": 9.8, "centre_eV": -5.01, "lower_mark_eV": -7.0, "upper_mark_eV": -3.7}, "Zn 3d": {"electrons_per_atom": 10.0, "centre_eV": -7.55, "lower_mark_eV": -8.0, "upper_mark_eV": -6.7}}, "states_at_the_fermi_level_per_eV_per_atom": 0.28, "mean_states_per_eV_per_atom_in_ranges_from_the_fermi_level": {"−1.5 to 0 eV": 0.3, "−0.3 to 0 eV": 0.3, "0 to 0.3 eV": 0.29, "0 to 1.5 eV": 0.25}, "shares_at_the_fermi_level_percent": {"Au 5d": 4, "Zn 3d": 1, "Ag 4d": 1, "the rest": 93}, "states_at_the_fermi_level_per_eV_per_atom_of_its_element": {"Ag 4d": 0.031, "Au 5d": 0.051, "Zn 3d": 0.005}}, "structure": {"cell": {"a": 13.532, "b": 7.281, "c": 3.092, "beta": 102.93}, "sites": [["Ag", "2a", 0, 0, 0], ["Au", "4i", 0.3316, 0, 0.3313], ["Zn", "4h", 0, 0.3062, 0.5], ["Zn", "8j", 0.1658, 0.198, 0.1666]], "relaxed_in": "r²SCAN", "starting_structure": "a calculated one from the Alexandria database"}, "ground_state": {"method": "r²SCAN", "program": "our DFT code", "energy_above_hull_meV_per_atom": 63, "magnetic_order": "none"}, "notes_on_the_results": {"notes": ["Within 1.5 eV of the Fermi level the density of states, per eV and atom and averaged over about 0.1 eV, is highest (0.33) at −0.95 eV. Within 1.5 eV of the Fermi level it is lowest (0.20) at the upper end of that range.", "The rest of the states lies in shells that aren't named, such as most elements' outer s, or in no orbital, as between the atoms. At the Fermi level it is so large that the named shells are a poor description. Most metals' empty p shells aren't projected on, so their neighbours' counts and shares take in part of that weight."]}, "run_times": {"this_property": ["Our DFT code, r²SCAN single point with density of states (9 atoms, 432 k-points, 2,662-point k-mesh for the density of states): 37 s on 16 vCPUs (AMD EPYC)."]}}